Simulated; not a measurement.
{"formula": "MnHf3N4", "space_group": "I4/mmm", "property": "orbital make-up of the electronic states", "method": {"name": "r²SCAN, with Löwdin's projections of the states", "program": "our DFT code", "known_error": "In our tests on 61 crystals, our DFT code and VASP agreed within 0.05 eV on a centre and 1 point on a share nine times in ten, but another choice of orbitals often changes a share by 10 to 60% of itself, and typically moves a centre by 0.1 eV, or by 0.3 for an early metal's d and 0.7 for a metal's p."}, "notes": ["Our DFT code projects the states on free atoms' orbitals, made orthogonal by Löwdin's method, and our own script averages over energy, so counts and shares are approximate.", "A shell's centre is the mean energy of the middle 80% of its filled states, over all its element's atoms, and its marks are the means around their 10% and 90% points. Its count includes its share of the bonds, so a formally empty shell has one too.", "What a shell has below the lowest energy that is counted, as in the 2s bands of N, O and F, is left out, so its count can be short.", "Energies are from the Fermi level, and states are counted down to −12 eV. A shell may have gaps between its marks, so its centre is a mean and needn't be a level. Weight in a distant band can pull a mark far out, and the centre too.", "Densities of states are of both spins, and are converged to about 5%, except beside narrow peaks and in dips. Those at the Fermi level are averaged over about 0.1 eV, so beside a steep edge they take in its tail.", "The rest of the states lies in shells that aren't named, such as most elements' outer s, or in no orbital, as between the atoms. Most metals' empty p shells aren't projected on, so their neighbours' counts and shares take in part of that weight.", "These states are calculated without spin–orbit coupling, which would split Hf 5d.", "The remaining notes are on the crystal's structure and ground state.", "r²SCAN can give a metal moments that are too large, or that the real one lacks, and can choose the wrong order."], "values": {"filled_shells": {"Mn 3d": {"electrons_per_atom": 5.3, "centre_eV": -3.22, "lower_mark_eV": -5.8, "upper_mark_eV": -1.1}, "Hf 5d": {"electrons_per_atom": 2.3, "centre_eV": -4.86, "lower_mark_eV": -7.4, "upper_mark_eV": -0.7}, "N 2p": {"electrons_per_atom": 4.2, "centre_eV": -5.39, "lower_mark_eV": -7.2, "upper_mark_eV": -3.0}}, "states_at_the_fermi_level_per_eV_per_atom": 0.21, "mean_states_per_eV_per_atom_in_ranges_from_the_fermi_level": {"−1.5 to 0 eV": 0.29, "−0.3 to 0 eV": 0.21, "0 to 0.3 eV": 0.2, "0 to 1.5 eV": 0.29}, "shares_at_the_fermi_level_percent": {"Hf 5d": 68, "N 2p": 19, "Mn 3d": 9, "the rest": 4}, "states_at_the_fermi_level_per_eV_per_atom_of_its_element": {"Mn 3d": 0.15, "Hf 5d": 0.38, "N 2p": 0.08}}, "structure": {"cell": {"a": 4.488, "c": 9.054}, "sites": [["Mn", "2a", 0, 0, 0], ["Hf", "2b", 0, 0, 0.5], ["Hf", "4d", 0, 0.5, 0.25], ["N", "4c", 0, 0.5, 0], ["N", "4e", 0, 0, 0.2534]], "relaxed_in": "r²SCAN", "starting_structure": "a calculated one from the Alexandria database"}, "ground_state": {"method": "r²SCAN", "program": "our DFT code", "energy_above_hull_meV_per_atom": 19, "magnetic_order": "antiferromagnetic"}, "notes_on_the_results": {"notes": ["Within 1.5 eV of the Fermi level the density of states, per eV and atom and averaged over about 0.1 eV, is highest (0.61) at −1.10 eV. It stays above half of that from −1.48 to −0.98 eV. Within 1.5 eV of the Fermi level it is lowest (0.17) at −0.80 eV."]}, "run_times": {"this_property": ["Our DFT code, r²SCAN single point with density of states (16 atoms, 294 k-points, 1,859-point k-mesh for the density of states, spin-polarised): 1.7 min on 16 vCPUs (AMD EPYC)."]}}